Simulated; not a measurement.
{"formula": "MoNi2Si2", "space_group": "P4/mbm", "property": "plasma frequency and Fermi velocity", "method": {"name": "r²SCAN", "program": "The DFT code and BoltzTraP2 26.3.1", "known_error": "In our tests on 28 metals, its plasma frequencies missed the measured ones by 13% in the median and were mostly too high, most of all in the magnets Fe and FeSn, at 1.7 and 2.6 times the measured."}, "notes": ["BoltzTraP2 interpolated the bands from 1122 irreducible k-points. The sums over the Fermi surface are at 300 K, without spin–orbit coupling. The plasma frequency is Drude's, unscreened. All electrons are taken to have one mean free path λ, which isn't calculated. Correlations that make electrons heavier are left out."], "structure": {"cell": {"a": 6.733, "c": 2.611}, "sites": [["Mo", "2a", 0, 0, 0], ["Ni", "4h", 0.1432, 0.6432, 0.5], ["Si", "4g", 0.3505, 0.8505, 0]], "relaxed_in": "r²SCAN", "starting_structure": "a calculated one from the Alexandria database"}, "values": {"plasma_frequency_eV": 2.85, "rms_fermi_velocity_1e5_m_per_s": 5.65, "resistivity_times_mean_free_path_1e-16_ohm_m2": 34.7, "lowest_plasma_frequency_eV": 2.18, "highest_plasma_frequency_eV": 3.85, "resistivity_times_mean_free_path_along_best_axis_1e-16_ohm_m2": 19.7, "resistivity_times_mean_free_path_along_worst_axis_1e-16_ohm_m2": 56.0}, "ground_state": {"method": "r²SCAN", "program": "dft", "energy_above_hull_meV_per_atom": 86, "magnetic_order": "none"}, "notes_on_the_results": {"notes": ["The plasma frequency is 2.18 eV in the ab plane and 3.85 along c, with a root mean square of 2.85. On their own k-mesh, these sums have 0.12 states per eV and atom at the Fermi level.", "The resistivity times λ is 56.0 × 10⁻¹⁶ Ω m² in the ab plane and 19.7 along c, with a harmonic mean of 34.7."]}, "run_times": {"this_property": ["r²SCAN single point with band energies (10 atoms, 352 k-points, bands at 78 k-points): 21 s on 4 vCPUs (Intel Xeon).", "r²SCAN single point with band energies, 6 runs (10 atoms, 352 k-points): from 6 s (bands at 432 k-points) to 17 s (bands at 1,122 k-points) on 16 vCPUs (AMD EPYC), summing to 52 s.", "BoltzTraP2, band interpolation and Boltzmann transport, 4 runs (10 atoms, 5 bands): from 4 s (78 irreducible k-points) to 13 s (1,122 irreducible k-points) on 4 vCPUs (AMD EPYC), summing to 25 s.", "Together these used 17 vCPU-minutes."]}}